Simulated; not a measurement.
{"formula": "GdYbCd2", "space_group": "Fm-3m", "property": "orbital make-up of the electronic states", "method": {"name": "r²SCAN, with Löwdin's projections of the states", "program": "our DFT code", "known_error": "In our tests on 61 crystals, our DFT code and VASP agreed within 0.05 eV on a centre and 1 point on a share nine times in ten, but another choice of orbitals often changes a share by 10 to 60% of itself, and typically moves a centre by 0.1 eV, or by 0.3 for an early metal's d and 0.7 for a metal's p."}, "notes": ["Our DFT code projects the states on free atoms' orbitals, made orthogonal by Löwdin's method, and our own script averages over energy, so counts and shares are approximate.", "A shell's centre is the mean energy of the middle 80% of its filled states, over all its element's atoms, and its marks are the means around their 10% and 90% points. Its count includes its share of the bonds, so a formally empty shell has one too.", "In our tests against measurement (in arXiv:1505.05245 and arXiv:2007.11150), r²SCAN put the d states of Zn and Cd 1.6 to 3.2 eV too high.", "r²SCAN puts Gd's filled 4f states about 3 eV too high, and its empty ones too low.", "Energies are from the Fermi level, and states are counted down to −12 eV, or −17 for Gd 5d, Yb 5d and Cd 4d. A shell may have gaps between its marks, so its centre is a mean and needn't be a level. Weight in a distant band can pull a mark far out, and the centre too.", "Densities of states are of both spins, and are converged to about 5%, except beside narrow peaks and in dips. Those at the Fermi level are averaged over about 0.1 eV, so beside a steep edge they take in its tail.", "The rest of the states lies in shells that aren't named, such as most elements' outer s, or in no orbital, as between the atoms. Most metals' empty p shells aren't projected on, so their neighbours' counts and shares take in part of that weight.", "The d shells of Gd and Yb are wide enough to take in part of the neighbours' states, so their weight in the filled states and at the Fermi level can be too high.", "These states are calculated without spin–orbit coupling, which would split Gd 4f and Yb 4f.", "The remaining notes are on the crystal's structure and ground state.", "r²SCAN binds trivalent Yb too weakly, by about 0.6 eV for each Yb atom beyond its usual error, and divalent YbCl₂ by 0.4, in our tests against measurement. It also puts Yb's filled 4f levels too high, which narrows the gap of a compound of divalent Yb or closes it.", "r²SCAN can choose the wrong magnetic order in a metal."], "caution": "The crystal's structure or ground state is in some doubt; see the notes after the results.", "values": {"filled_shells": {"Gd 5d": {"electrons_per_atom": 2.5, "centre_eV": -1.63, "lower_mark_eV": -4.6, "upper_mark_eV": -0.3}, "Gd 4f": {"electrons_per_atom": 7.0, "centre_eV": -5.95, "lower_mark_eV": -6.0, "upper_mark_eV": -5.9}, "Yb 5d": {"electrons_per_atom": 2.2, "centre_eV": -2.18, "lower_mark_eV": -5.3, "upper_mark_eV": -0.4}, "Yb 4f": {"electrons_per_atom": 13.8, "centre_eV": -0.38, "lower_mark_eV": -0.5, "upper_mark_eV": -0.2}, "Cd 4d": {"electrons_per_atom": 9.9, "centre_eV": -9.01, "lower_mark_eV": -9.1, "upper_mark_eV": -8.8}}, "states_at_the_fermi_level_per_eV_per_atom": 0.8, "mean_states_per_eV_per_atom_in_ranges_from_the_fermi_level": {"−1.5 to 0 eV": 2.93, "−0.3 to 0 eV": 2.76, "0 to 0.3 eV": 0.78, "0 to 1.5 eV": 1.77}, "shares_at_the_fermi_level_percent": {"Yb 4f": 35, "Gd 5d": 27, "Yb 5d": 15, "Gd 4f": 1, "Cd 4d": 1, "the rest": 21}, "states_at_the_fermi_level_per_eV_per_atom_of_its_element": {"Gd 5d": 0.85, "Gd 4f": 0.038, "Yb 5d": 0.49, "Yb 4f": 1.12, "Cd 4d": 0.009}}, "structure": {"cell": {"a": 7.51}, "sites": [["Gd", "4a", 0, 0, 0], ["Yb", "4b", 0.5, 0.5, 0.5], ["Cd", "8c", 0.25, 0.25, 0.25]], "relaxed_in": "r²SCAN", "starting_structure": "a calculated one from the Alexandria database"}, "ground_state": {"method": "r²SCAN", "program": "our DFT code", "energy_above_hull_meV_per_atom": 5, "magnetic_order": "antiferromagnetic"}, "notes_on_the_results": {"notes": ["Within 1.5 eV of the Fermi level the density of states, per eV and atom and averaged over about 0.1 eV, is highest (13.15) at −0.40 eV. It stays above half of that from −0.53 to −0.28 eV. Within 1.5 eV of the Fermi level it is lowest (0.51) at +0.85 eV.", "The remaining notes are on the crystal's structure and ground state.", "Spin–orbit coupling takes the ground state's density of states at the Fermi level from 0.80 to 1.43 per eV per atom. So large a change may come from a sharp peak, and is then unreliable."]}, "run_times": {"this_property": ["Our DFT code, r²SCAN single point with density of states (8 atoms, 245 k-points, 1,521-point k-mesh for the density of states, spin-polarised): 29 s on 16 vCPUs (Intel Xeon)."]}}